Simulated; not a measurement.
{"formula": "Ge4Se3S", "space_group": "Pmn2_1", "property": "elastic stiffness", "method": {"name": "r²SCAN, from the stresses under small strains with the atoms relaxed, at 0 K", "program": "dft", "known_error": "In our tests of r²SCAN on semiconductors and insulators without moments, the bulk modulus was typically 6% from the measured one (167 crystals), and the shear modulus 4%, mostly too high (57)."}, "caution": "Some of these results are doubtful; see the notes after them.", "structure": {"cell": {"a": 11.241, "b": 5.733, "c": 5.728}, "sites": [["Ge", "2a", 0, 0.2075, 0], ["Ge", "2a", 0, 0.7789, 0.5245], ["Ge", "4b", 0.2488, 0.7232, 0.0049], ["Se", "2a", 0, 0.2253, 0.4562], ["Se", "4b", 0.2499, 0.2704, 0.9542], ["S", "2a", 0, 0.7882, 0.9498]], "relaxed_in": "r²SCAN", "starting_structure": "a calculated one from the Alexandria database"}, "values": {"bulk_modulus_GPa": null, "shear_modulus_GPa": null, "young_modulus_GPa": null, "poisson_ratio": null, "elastically_stable": null, "elastic_constants_GPa": null, "density_g_per_cm3": 5.03}, "ground_state": {"method": "r²SCAN", "program": "dft", "energy_above_hull_meV_per_atom": 94, "magnetic_order": "none"}, "notes_on_the_results": {"notes": ["A strain of about 1% moves atoms by up to 0.18 Å, and that cell ends about 7 meV per atom below the relaxed crystal. So the crystal is unstable, or only a small barrier keeps it from a lower structure, and there are no reliable elastic constants. Atoms of the site S move furthest, one of them roughly along a, under the strain ε₂ = +1%, ε₅ = −1.5% (x along a and y in the plane of a and b).", "A linear fit to the stresses all the same gives, in GPa, C₁₁ = 131, C₁₂ = −8.2, C₁₃ = −3.0, C₂₂ = 69.8, C₂₃ = −10.0, C₃₃ = 91.3, C₄₄ = 11.0, C₅₅ = −0.8, C₆₆ = −55.2 (atoms relaxed under strains of about 1%, x along a and y in the plane of a and b). By those the crystal would be mechanically unstable. These numbers may be far off, and don't count as results.", "That fit includes the lower structure's stress, so its numbers aren't this crystal's.", "The remaining notes are on the crystal's structure and ground state.", "At its size, the gap in r²SCAN is typically 20 to 40% too narrow, by our tests, and can be under half the real one."]}, "run_times": {"this_property": ["r²SCAN relaxation in a fixed cell for the elastic constants, 6 runs (16 atoms, 48 k-points): from 33 s (5 steps) to 73 s (8 steps) on 16 vCPUs (AMD EPYC), summing to 4.8 min."]}}